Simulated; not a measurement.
{"formula": "Ti6Al2O", "space_group": "Fm-3m", "property": "Bader charges", "method": {"name": "r²SCAN, with Bader's analysis of the density", "program": "our DFT code", "known_error": "In our tests on over 100 crystals, our DFT code's and VASP's mean charges of an element differed by 0.01 e in the median, and by about 0.3 e at most, in perchlorates, where our DFT code's match a calculation with all the electrons."}, "notes": ["A Bader charge is not an oxidation state: in a salt it's usually smaller, and in an alloy it also counts how the atoms share the space.", "Our own script averages the atoms' charges, and gives any maximum of the density on a bond between two like atoms of a non-metal or metalloid to those atoms.", "Electrons between the atoms, as in an electride, count as an atom's unless the density has a maximum there."], "caution": "The crystal's structure or ground state is in some doubt; see the notes after the results.", "structure": {"cell": {"a": 8.142}, "sites": [["Ti", "24e", 0.2594, 0, 0], ["Al", "8c", 0.25, 0.25, 0.25], ["O", "4a", 0, 0, 0]], "relaxed_in": "r²SCAN", "starting_structure": "a calculated one from the Alexandria database"}, "values": {"mean_charges_e": {"Ti": 0.67, "Al": -1.23, "O": -1.55}, "mean_basin_volumes_Å3": {"Ti": 13.4, "Al": 22.3, "O": 10.2}}, "ground_state": {"method": "r²SCAN", "program": "our DFT code", "energy_above_hull_meV_per_atom": 17, "magnetic_order": "none"}, "notes_on_the_results": {"notes": ["The remaining notes are on the crystal's structure and ground state.", "The crystal lies 17 meV per atom above another structure of this formula, one built by analogy with a form of Ti₆In₂O, in space group P-3m1.", "The ground state's bands, in r²SCAN, touch or overlap only slightly, and that functional can close a real gap."]}, "run_times": {"this_property": ["Our DFT code, r²SCAN single point with Bader charges (9 atoms, 9×9×9 k-mesh): 17 s on 4 vCPUs (AMD EPYC)."]}}